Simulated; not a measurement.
{"material": "monolayer MoS₂ on ZrSiS", "family": "contacts to monolayer semiconductors", "design": {"channel": "MoS2", "contact": "ZrSiS", "face": null}, "system": "monolayer MoS₂ on ZrSiS", "channel": "MoS₂", "contact": "ZrSiS", "contact_structure": "ZrSiS type", "contact_face": "(001)", "method": "One unstrained sheet on a slab of the contact, relaxed in r²SCAN+rVV10 by our DFT code, with 0.1 eV of Gaussian smearing, from a structure that the learned potential PET-MAD had chosen and relaxed. The free sheet's HSE06 band edges, with spin–orbit shifts from r²SCAN in VASP, are placed by the electrostatic potential at the sheet's innermost atoms. The values are the cells' weighted mean.", "check_against_measurements": {"summary": "Against published spectra of 18 monolayers on clean conductors (such as those of Bruix et al.), hole barriers were 0.20 eV off (root mean square, and 0.64 at worst), and the change from one channel to another 0.13 eV off, while three monolayer transistors' electron barriers (Xing et al. and Liu et al.) were 0.16 to 0.63 eV under the calculated ones. The change from one contact to another is much less sure: in those spectra it was 0.23 eV off, no better than predicting no change (0.20), and in devices, mostly of thicker flakes that were calculated as one sheet, it was 0.34 eV off against 0.42, a gain that rests on one laboratory's series, with only 5 of 14 large calculated changes measured at half their size or more. One more measured contact gave no result, as its relaxation didn't settle. A later comparison, with one spectrum each of MoSSe, WSSe, PtTe₂, phosphorene, arsenene and PbI₂ (such as that of Sakano et al.), was worse: their hole barriers were 0.38 eV off (0.73 for phosphorene), and a change of channel 0.41 eV, against 0.73 for predicting none. Beyond those, only the dichalcogenides of Mo and W, PtSe₂, InSe and GaSe were compared. The other properties, the metallic compounds and most of the other contacts weren't.", "properties": {"electron barrier": {"bar": "missed, with an error of 0.23 eV in a change of contact in spectra, against 0.20 for predicting no change, though it met the bar in devices and, over all the spectra, for a change of channel", "least_change_taken_as_resolved": "0.45 eV"}, "hole barrier": {"bar": "missed, with an error of 0.23 eV in a change of contact in spectra, against 0.20 for predicting no change, though it met the bar in devices and, over all the spectra, for a change of channel", "least_change_taken_as_resolved": "0.45 eV"}}, "failed": {"a barrier's change between two contacts, against spectra": "an error in a change of 0.23 eV, against a bar of 0.40 and 0.20 for predicting no change, though it beat that against devices"}}, "limits": "This is an ideal, clean and static contact to an undoped sheet, unlike a metal that is evaporated straight onto one. The free sheet's edges are moved rigidly, which leaves out the contact's screening of the gap and the mixing of their states. Barriers read from transistors can be far lower. Only pure Fe, Co and Ni have spin, and no charge density wave is looked for, though a contact's free top layer can relax into one. The sheet can shift one thin slab's work function by up to about 0.3 eV.", "definitions": "The electron barrier is the sheet's conduction edge less the Fermi level, and the hole barrier the Fermi level less its valence edge. The spacing is between the two facing planes of atoms. The work of separation parts the two without letting either relax.", "free_sheet": {"structure": "2H", "lattice_A": [3.172, 3.172], "ionisation_energy_eV": 6.305, "electron_affinity_eV": 4.228}, "values": {"electron_barrier_eV": 0.725, "hole_barrier_eV": 1.353, "work_function_of_slab_underside_eV": 4.841, "vacuum_level_change_on_adding_sheet_eV": 0.117, "rigid_work_of_separation_J_per_m2": 0.297, "spacing_between_outer_planes_A": 3.295}, "cells": [{"contact_thickness": "2 layers", "contact_strains": [0.0205, -0.0119], "area_A2": 139.44, "weight": 1, "values": {"electron_barrier_eV": 0.725, "hole_barrier_eV": 1.353, "work_function_of_slab_underside_eV": 4.841, "vacuum_level_change_on_adding_sheet_eV": 0.117, "rigid_work_of_separation_J_per_m2": 0.297, "spacing_between_outer_planes_A": 3.295}, "largest_force_eV_per_A": 0.006, "structure_from_learned_potential": {"cell_A": [[-3.172, 10.989, 0.0], [-12.689, 0.0, 0.0], [0.0, 0.0, 34.917]], "symbols": ["Mo", "S", "S", "Mo", "S", "S", "Mo", "S", "S", "Mo", "S", "S", "Mo", "S", "S", "Mo", "S", "S", "Mo", "S", "S", "Mo", "S", "S", "Mo", "S", "S", "Mo", "S", "S", "Mo", "S", "S", "Mo", "S", "S", "Mo", "S", "S", "Mo", "S", "S", "Mo", "S", "S", "Mo", "S", "S", "S", "S", "S", "S", "S", "S", "S", "S", "S", "S", "S", "Zr", "Zr", "Zr", "Zr", "Zr", "Zr", "Zr", "Zr", "Zr", "Zr", "Zr", "Si", "Si", "Si", "Si", "Si", "Si", "Si", "Si", "Si", "Si", "Si", "Si", "Si", "Si", "Si", "Si", "Si", "Si", "Si", "Si", "Si", "Si", "Zr", "Zr", "Zr", "Zr", "Zr", "Zr", "Zr", "Zr", "Zr", "Zr", "Zr", "S", "S", "S", "S", "S", "S", "S", "S", "S", "S", "S", "S", "S", "S", "S", "S", "S", "S", "S", "S", "S", "S", "Zr", "Zr", "Zr", "Zr", "Zr", "Zr", "Zr", "Zr", "Zr", "Zr", "Zr", "Si", "Si", "Si", "Si", "Si", "Si", "Si", "Si", "Si", "Si", "Si", "Si", "Si", "Si", "Si", "Si", "Si", "Si", "Si", "Si", "Si", "Si", "Zr", "Zr", "Zr", "Zr", "Zr", "Zr", "Zr", "Zr", "Zr", "Zr", "Zr", "S", "S", "S", "S", "S", "S", "S", "S", "S", "S", "S"], "positions_A": [[-16.344, 6.748, 26.315], [-16.347, 8.579, 27.872], [-16.34, 8.584, 24.757], [-17.931, 9.496, 26.319], [-17.928, 11.328, 27.874], [-17.936, 11.332, 24.759], [-19.518, 12.244, 26.326], [-19.51, 14.077, 27.88], [-19.528, 14.078, 24.768], [-21.105, 14.991, 26.336], [-21.091, 16.826, 27.889], [-21.118, 16.822, 24.778], [-13.17, 6.752, 26.336], [-13.183, 8.581, 27.897], [-13.154, 8.591, 24.79], [-14.756, 9.498, 26.327], [-14.77, 11.327, 27.888], [-14.74, 11.335, 24.779], [-16.343, 12.244, 26.32], [-16.354, 14.072, 27.881], [-16.329, 14.08, 24.769], [-17.93, 14.99, 26.316], [-17.938, 16.82, 27.875], [-17.919, 16.825, 24.761], [-9.999, 6.75, 26.36], [-10.0, 8.583, 27.917], [-10.0, 8.58, 24.804], [-11.584, 9.499, 26.358], [-11.59, 11.332, 27.915], [-11.583, 11.332, 24.803], [-13.171, 12.248, 26.35], [-13.18, 14.078, 27.909], [-13.166, 14.084, 24.797], [-14.758, 14.995, 26.343], [-14.768, 16.824, 27.904], [-14.745, 16.834, 24.794], [-6.829, 6.748, 26.348], [-6.813, 8.585, 27.898], [-6.843, 8.575, 24.791], [-8.414, 9.495, 26.357], [-8.402, 11.333, 27.905], [-8.426, 11.319, 24.797], [-10.0, 12.242, 26.36], [-9.991, 14.08, 27.91], [-10.007, 14.066, 24.8], [-11.586, 14.99, 26.359], [-11.582, 16.825, 27.915], [-11.589, 16.818, 24.804], [-6.053, 8.99, 21.33], [-4.033, 5.99, 21.335], [-2.016, 2.993, 21.336], [0.001, -0.004, 21.332], [-10.956, 9.985, 21.339], [-8.939, 6.996, 21.338], [-6.92, 4.002, 21.331], [-4.9, 1.004, 21.327], [-13.842, 7.985, 21.33], [-11.821, 4.984, 21.329], [-9.8, 1.988, 21.332], [-6.485, 6.492, 20.378], [-4.466, 3.496, 20.381], [-2.447, 0.498, 20.383], [-3.601, 8.489, 20.384], [-11.387, 7.489, 20.378], [-9.368, 4.493, 20.38], [-7.351, 1.496, 20.379], [-8.505, 9.489, 20.379], [-1.582, 5.492, 20.383], [-12.252, 2.494, 20.38], [-13.406, 10.486, 20.378], [-5.045, 7.492, 18.21], [-3.026, 4.494, 18.211], [-1.008, 1.497, 18.21], [-14.851, 9.489, 18.21], [-9.948, 8.49, 18.21], [-7.93, 5.494, 18.21], [-5.91, 2.497, 18.21], [-7.064, 10.489, 18.21], [-12.832, 6.492, 18.21], [-10.813, 3.495, 18.21], [-8.794, 0.498, 18.21], [-7.498, 7.99, 18.22], [-5.479, 4.993, 18.22], [-3.46, 1.996, 18.22], [-4.614, 9.988, 18.22], [-12.4, 8.988, 18.22], [-10.381, 5.991, 18.22], [-8.363, 2.995, 18.22], [-9.517, 10.987, 18.22], [-2.595, 6.99, 18.22], [-13.266, 3.993, 18.22], [-11.247, 0.996, 18.22], [-6.056, 8.991, 16.045], [-4.037, 5.994, 16.045], [-2.019, 2.997, 16.045], [0.0, 0.0, 16.045], [-10.959, 9.99, 16.045], [-8.94, 6.993, 16.045], [-6.921, 3.996, 16.045], [-4.903, 0.999, 16.045], [-13.843, 7.992, 16.045], [-11.824, 4.995, 16.045], [-9.805, 1.998, 16.045], [-6.489, 6.494, 15.16], [-4.47, 3.496, 15.16], [-2.451, 0.5, 15.16], [-3.605, 8.492, 15.16], [-11.391, 7.493, 15.16], [-9.373, 4.496, 15.16], [-7.354, 1.498, 15.16], [-8.508, 9.491, 15.16], [-1.586, 5.495, 15.16], [-12.257, 2.498, 15.16], [-13.41, 10.49, 15.16], [-6.056, 8.991, 13.18], [-4.037, 5.994, 13.18], [-2.019, 2.997, 13.18], [0.0, 0.0, 13.18], [-10.959, 9.99, 13.18], [-8.94, 6.993, 13.18], [-6.921, 3.996, 13.18], [-4.903, 0.999, 13.18], [-13.843, 7.992, 13.18], [-11.824, 4.995, 13.18], [-9.805, 1.998, 13.18], [-6.489, 6.494, 12.296], [-4.47, 3.496, 12.296], [-2.451, 0.5, 12.296], [-3.605, 8.492, 12.296], [-11.391, 7.493, 12.296], [-9.373, 4.496, 12.296], [-7.354, 1.498, 12.296], [-8.508, 9.491, 12.296], [-1.586, 5.495, 12.296], [-12.257, 2.498, 12.296], [-13.41, 10.49, 12.296], [-5.047, 7.493, 10.124], [-3.028, 4.496, 10.124], [-1.009, 1.498, 10.124], [-14.852, 9.491, 10.124], [-9.95, 8.492, 10.124], [-7.931, 5.495, 10.124], [-5.912, 2.498, 10.124], [-7.066, 10.49, 10.124], [-12.833, 6.494, 10.124], [-10.815, 3.496, 10.124], [-8.796, 0.5, 10.124], [-7.498, 7.992, 10.124], [-5.479, 4.995, 10.124], [-3.461, 1.998, 10.124], [-4.614, 9.99, 10.124], [-12.401, 8.991, 10.124], [-10.382, 5.994, 10.124], [-8.363, 2.997, 10.124], [-9.517, 10.989, 10.124], [-2.596, 6.993, 10.124], [-13.266, 3.996, 10.124], [-11.247, 0.999, 10.124], [-6.056, 8.991, 7.954], [-4.037, 5.994, 7.954], [-2.019, 2.997, 7.954], [0.0, 0.0, 7.954], [-10.959, 9.99, 7.954], [-8.94, 6.993, 7.954], [-6.921, 3.996, 7.954], [-4.903, 0.999, 7.954], [-13.843, 7.992, 7.954], [-11.824, 4.995, 7.954], [-9.805, 1.998, 7.954], [-6.489, 6.494, 7.0], [-4.47, 3.496, 7.0], [-2.451, 0.5, 7.0], [-3.605, 8.492, 7.0], [-11.391, 7.493, 7.0], [-9.373, 4.496, 7.0], [-7.354, 1.498, 7.0], [-8.508, 9.491, 7.0], [-1.586, 5.495, 7.0], [-12.257, 2.498, 7.0], [-13.41, 10.49, 7.0]]}, "structure_after_dft": {"cell_A": [[-3.172, 10.989, 0.0], [-12.689, 0.0, 0.0], [0.0, 0.0, 34.917]], "symbols": ["Mo", "S", "S", "Mo", "S", "S", "Mo", "S", "S", "Mo", "S", "S", "Mo", "S", "S", "Mo", "S", "S", "Mo", "S", "S", "Mo", "S", "S", "Mo", "S", "S", "Mo", "S", "S", "Mo", "S", "S", "Mo", "S", "S", "Mo", "S", "S", "Mo", "S", "S", "Mo", "S", "S", "Mo", "S", "S", "S", "S", "S", "S", "S", "S", "S", "S", "S", "S", "S", "Zr", "Zr", "Zr", "Zr", "Zr", "Zr", "Zr", "Zr", "Zr", "Zr", "Zr", "Si", "Si", "Si", "Si", "Si", "Si", "Si", "Si", "Si", "Si", "Si", "Si", "Si", "Si", "Si", "Si", "Si", "Si", "Si", "Si", "Si", "Si", "Zr", "Zr", "Zr", "Zr", "Zr", "Zr", "Zr", "Zr", "Zr", "Zr", "Zr", "S", "S", "S", "S", "S", "S", "S", "S", "S", "S", "S", "S", "S", "S", "S", "S", "S", "S", "S", "S", "S", "S", "Zr", "Zr", "Zr", "Zr", "Zr", "Zr", "Zr", "Zr", "Zr", "Zr", "Zr", "Si", "Si", "Si", "Si", "Si", "Si", "Si", "Si", "Si", "Si", "Si", "Si", "Si", "Si", "Si", "Si", "Si", "Si", "Si", "Si", "Si", "Si", "Zr", "Zr", "Zr", "Zr", "Zr", "Zr", "Zr", "Zr", "Zr", "Zr", "Zr", "S", "S", "S", "S", "S", "S", "S", "S", "S", "S", "S"], "positions_A": [[-16.342, 6.75, 26.185], [-16.342, 8.579, 27.742], [-16.341, 8.585, 24.625], [-17.929, 9.498, 26.192], [-17.921, 11.329, 27.746], [-17.938, 11.331, 24.629], [-19.516, 12.245, 26.205], [-19.5, 14.079, 27.755], [-19.533, 14.077, 24.641], [-21.102, 14.992, 26.22], [-21.082, 16.828, 27.769], [-21.125, 16.82, 24.659], [-13.169, 6.757, 26.212], [-13.186, 8.583, 27.775], [-13.145, 8.597, 24.668], [-14.754, 9.502, 26.199], [-14.771, 11.328, 27.762], [-14.73, 11.341, 24.653], [-16.34, 12.247, 26.189], [-16.354, 14.073, 27.751], [-16.321, 14.084, 24.638], [-17.927, 14.992, 26.184], [-17.935, 16.82, 27.744], [-17.916, 16.829, 24.628], [-9.994, 6.754, 26.249], [-9.999, 8.585, 27.806], [-9.996, 8.582, 24.69], [-11.581, 9.504, 26.244], [-11.592, 11.334, 27.803], [-11.578, 11.337, 24.687], [-13.168, 12.253, 26.235], [-13.182, 14.081, 27.795], [-13.159, 14.09, 24.684], [-14.755, 15.0, 26.224], [-14.771, 16.827, 27.786], [-14.738, 16.84, 24.678], [-6.827, 6.749, 26.237], [-6.804, 8.588, 27.783], [-6.85, 8.572, 24.677], [-8.412, 9.495, 26.249], [-8.393, 11.335, 27.794], [-8.431, 11.315, 24.689], [-9.997, 12.243, 26.253], [-9.984, 14.081, 27.801], [-10.008, 14.062, 24.692], [-11.582, 14.992, 26.252], [-11.578, 16.827, 27.805], [-11.587, 16.815, 24.692], [-6.052, 8.998, 21.364], [-4.033, 5.997, 21.37], [-2.019, 2.998, 21.373], [-0.005, -0.003, 21.369], [-10.959, 9.985, 21.379], [-8.943, 7.002, 21.377], [-6.924, 4.012, 21.369], [-4.902, 1.013, 21.363], [-13.846, 7.981, 21.364], [-11.824, 4.977, 21.365], [-9.803, 1.981, 21.372], [-6.49, 6.498, 20.41], [-4.47, 3.501, 20.413], [-2.452, 0.502, 20.415], [-3.605, 8.49, 20.416], [-11.391, 7.491, 20.412], [-9.373, 4.494, 20.412], [-7.355, 1.498, 20.411], [-8.509, 9.492, 20.41], [-1.586, 5.49, 20.414], [-12.257, 2.493, 20.412], [-13.41, 10.486, 20.412], [-5.046, 7.493, 18.246], [-3.028, 4.496, 18.246], [-1.01, 1.498, 18.246], [-14.853, 9.489, 18.246], [-9.95, 8.492, 18.247], [-7.931, 5.496, 18.247], [-5.912, 2.499, 18.247], [-7.065, 10.491, 18.246], [-12.834, 6.492, 18.247], [-10.814, 3.495, 18.247], [-8.796, 0.498, 18.247], [-7.498, 7.993, 18.256], [-5.479, 4.996, 18.256], [-3.46, 1.999, 18.256], [-4.614, 9.99, 18.256], [-12.401, 8.99, 18.256], [-10.382, 5.993, 18.256], [-8.364, 2.997, 18.256], [-9.517, 10.99, 18.256], [-2.596, 6.992, 18.256], [-13.266, 3.995, 18.256], [-11.248, 0.997, 18.256], [-6.056, 8.991, 16.067], [-4.037, 5.994, 16.067], [-2.019, 2.997, 16.067], [0.0, 0.0, 16.067], [-10.959, 9.99, 16.067], [-8.94, 6.993, 16.067], [-6.921, 3.996, 16.067], [-4.903, 0.999, 16.067], [-13.843, 7.992, 16.067], [-11.824, 4.995, 16.067], [-9.805, 1.998, 16.067], [-6.489, 6.494, 15.199], [-4.47, 3.496, 15.199], [-2.451, 0.5, 15.199], [-3.605, 8.492, 15.199], [-11.391, 7.493, 15.199], [-9.373, 4.496, 15.199], [-7.354, 1.498, 15.199], [-8.508, 9.491, 15.199], [-1.586, 5.495, 15.199], [-12.257, 2.498, 15.199], [-13.41, 10.49, 15.199], [-6.056, 8.991, 13.228], [-4.037, 5.994, 13.228], [-2.019, 2.997, 13.228], [0.0, 0.0, 13.228], [-10.959, 9.99, 13.228], [-8.94, 6.993, 13.228], [-6.921, 3.996, 13.228], [-4.903, 0.999, 13.228], [-13.843, 7.992, 13.228], [-11.824, 4.995, 13.228], [-9.805, 1.998, 13.228], [-6.489, 6.494, 12.359], [-4.47, 3.496, 12.359], [-2.451, 0.5, 12.359], [-3.605, 8.492, 12.359], [-11.391, 7.493, 12.359], [-9.373, 4.496, 12.359], [-7.354, 1.498, 12.359], [-8.508, 9.491, 12.359], [-1.586, 5.495, 12.359], [-12.257, 2.498, 12.359], [-13.41, 10.49, 12.359], [-5.047, 7.493, 10.175], [-3.028, 4.496, 10.175], [-1.009, 1.498, 10.175], [-14.852, 9.491, 10.175], [-9.95, 8.492, 10.175], [-7.931, 5.495, 10.175], [-5.912, 2.498, 10.175], [-7.066, 10.49, 10.175], [-12.833, 6.494, 10.175], [-10.815, 3.496, 10.175], [-8.796, 0.5, 10.175], [-7.498, 7.992, 10.175], [-5.479, 4.995, 10.175], [-3.461, 1.998, 10.175], [-4.614, 9.99, 10.175], [-12.401, 8.991, 10.175], [-10.382, 5.994, 10.175], [-8.363, 2.997, 10.175], [-9.517, 10.989, 10.175], [-2.596, 6.993, 10.175], [-13.266, 3.996, 10.175], [-11.247, 0.999, 10.175], [-6.056, 8.991, 8.013], [-4.037, 5.994, 8.013], [-2.019, 2.997, 8.013], [0.0, 0.0, 8.013], [-10.959, 9.99, 8.013], [-8.94, 6.993, 8.013], [-6.921, 3.996, 8.013], [-4.903, 0.999, 8.013], [-13.843, 7.992, 8.013], [-11.824, 4.995, 8.013], [-9.805, 1.998, 8.013], [-6.489, 6.494, 7.045], [-4.47, 3.496, 7.045], [-2.451, 0.5, 7.045], [-3.605, 8.492, 7.045], [-11.391, 7.493, 7.045], [-9.373, 4.496, 7.045], [-7.354, 1.498, 7.045], [-8.508, 9.491, 7.045], [-1.586, 5.495, 7.045], [-12.257, 2.498, 7.045], [-13.41, 10.49, 7.045]]}}], "run_times": ["starting structure from the learned potential PET-MAD (180 atoms): 64 s on 16 vCPUs (AMD EPYC).", "r²SCAN+rVV10 relaxation in our DFT code (180 atoms): 568 s on 60 vCPUs (AMD EPYC).", "r²SCAN+rVV10 single point in our DFT code (180 atoms): 245 s on 60 vCPUs (AMD EPYC).", "r²SCAN+rVV10 single points on the whole and its two parts in our DFT code (180 atoms): 217 s on 60 vCPUs (AMD EPYC)."]}